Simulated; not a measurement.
{"formula": "Na2CoSe2", "space_group": "Ibam", "property": "altermagnetism and spin splitting", "method": {"name": "r²SCAN", "program": "dft", "known_error": "Its classing of a given order agreed with a second analysis for all 137 antiferromagnets in our tests, so it is as sure as the calculated order and structure."}, "notes": ["The remaining notes are on the crystal's structure and ground state.", "r²SCAN can choose the wrong magnetic order, or give one to a crystal that really has none."], "caution": "The crystal's structure or ground state is in some doubt; see the notes after the results.", "values": {"is_altermagnet": false, "largest_spin_moment_within_a_sphere_μB": 2.23}, "structure": {"cell": {"a": 6.499, "b": 11.786, "c": 5.984}, "sites": [["Na", "8j", 0.1632, 0.3591, 0], ["Co", "4a", 0, 0, 0.25], ["Se", "8j", 0.2097, 0.1127, 0]], "relaxed_in": "r²SCAN", "starting_structure": "a calculated one from the Materials Project"}, "ground_state": {"method": "r²SCAN", "program": "dft", "energy_above_hull_meV_per_atom": 0, "magnetic_order": "antiferromagnetic"}, "notes_on_the_results": {"notes": ["In the calculated order, spins are opposed in all of the Co–Co pairs at 2.99 Å. The real crystal's pattern can be another.", "It isn't an altermagnet, since an inversion takes one spin's atoms to the other's, which makes the two spins' bands the same at every k-point. None of the orders that were searched is one.", "The remaining notes are on the crystal's structure and ground state.", "Without a U, the gap in r²SCAN of a compound with moments on an open d shell can be several times too narrow."]}}